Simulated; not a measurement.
{"formula": "Rb2ThUN4", "space_group": "P2/m", "property": "orbital make-up of the electronic states", "method": {"name": "r²SCAN, with Löwdin's projections of the states", "program": "our DFT code", "known_error": "In our tests on 61 crystals, our DFT code and VASP agreed within 0.05 eV on a centre and 1 point on a share nine times in ten, but another choice of orbitals often changes a share by 10 to 60% of itself, and typically moves a centre by 0.1 eV, or by 0.3 for an early metal's d and 0.7 for a metal's p."}, "notes": ["Our DFT code projects the states on free atoms' orbitals, made orthogonal by Löwdin's method, and our own script averages over energy, so counts and shares are approximate.", "A shell's centre is the mean energy of the middle 80% of its filled states, over all its element's atoms, and its marks are the means around their 10% and 90% points. Its count includes its share of the bonds, so a formally empty shell has one too.", "What a shell has below the lowest energy that is counted, as in the 2s bands of N, O and F, is left out, so its count can be short.", "Energies are from the valence-band top, and states are counted down to −12 eV, or −17 for Rb 4p. A shell may have gaps between its marks, so its centre is a mean and needn't be a level. Weight in a distant band can pull a mark far out, and the centre too.", "In reality the 5f states of U are much changed by spin–orbit coupling and by correlation, which are left out, so their figures are only a rough guide.", "The shares of the highest filled and the lowest empty state are means over any states that are degenerate with them. Those within 0.3 eV can differ, since a flatter band nearby can outweigh that state.", "In reality the 5f states of Th and U are much changed by spin–orbit coupling and by correlation, which are left out, so their figures are only a rough guide.", "The rest of the states lies in shells that aren't named, such as most elements' outer s, or in no orbital, as between the atoms. Most metals' empty p shells aren't projected on, so their neighbours' counts and shares take in part of that weight.", "The d shells of Th and U are wide enough to take in part of the neighbours' states, so their weight in the filled states can be too high.", "The f shell of Th is empty in the free atom, so its count is mixed in from other states, and its weight in the filled states depends much on the projection.", "r²SCAN puts the empty f levels of Th too low, so their share of the lowest empty states can be too high.", "These states are calculated without spin–orbit coupling, which would split Rb 4p, Th 5f and Th 6d.", "The remaining notes are on the crystal's structure and ground state.", "In our tests against measurement, r²SCAN bound U₂N₃ too strongly, by 0.12 to 0.15 eV per atom, though it had UN's formation energy right.", "The gap in r²SCAN is typically 20 to 30% too narrow, by our tests.", "With spin–orbit coupling a gap in r²SCAN is usually too narrow, so it needn't be nearer the real one than the gap without."], "structure": {"cell": {"a": 6.253, "b": 3.648, "c": 7.027, "beta": 107.17}, "sites": [["Rb", "1a", 0, 0, 0], ["Rb", "1e", 0.5, 0.5, 0], ["Th", "1f", 0, 0.5, 0.5], ["U", "1g", 0.5, 0, 0.5], ["N", "2m", 0.2532, 0, 0.6531], ["N", "2n", 0.3, 0.5, 0.3449]], "relaxed_in": "r²SCAN", "starting_structure": "a calculated one from the Alexandria database"}, "values": {"filled_shells": {"Rb 4p": {"electrons_per_atom": 5.9, "centre_eV": -11.97, "lower_mark_eV": -12.8, "upper_mark_eV": -11.2}, "Th 6d": {"electrons_per_atom": 1.8, "centre_eV": -2.33, "lower_mark_eV": -6.6, "upper_mark_eV": -1.0}, "Th 5f": {"electrons_per_atom": 0.7, "centre_eV": -1.31, "lower_mark_eV": -5.1, "upper_mark_eV": -0.3}, "U 6d": {"electrons_per_atom": 2.0, "centre_eV": -2.55, "lower_mark_eV": -5.7, "upper_mark_eV": -1.2}, "U 5f": {"electrons_per_atom": 2.6, "centre_eV": -1.32, "lower_mark_eV": -3.1, "upper_mark_eV": -0.6}, "N 2p": {"electrons_per_atom": 3.9, "centre_eV": -1.76, "lower_mark_eV": -3.1, "upper_mark_eV": -0.6}}, "shares_within_0.3_eV_of_the_valence_band_top_percent": {"N 2p": 74, "Th 5f": 8, "U 5f": 7, "Th 6d": 2, "U 6d": 1, "the rest": 8}, "shares_within_0.3_eV_of_the_conduction_band_bottom_percent": {"U 5f": 90, "Th 6d": 3, "N 2p": 2, "Th 5f": 1, "the rest": 3}, "shares_of_the_highest_filled_state_percent": {"N 2p": 71, "U 5f": 13, "Th 5f": 5, "the rest": 11}, "shares_of_the_lowest_empty_state_percent": {"U 5f": 86, "Th 5f": 3, "N 2p": 2, "the rest": 10}}, "ground_state": {"method": "r²SCAN", "program": "our DFT code", "energy_above_hull_meV_per_atom": 1, "magnetic_order": "none"}, "notes_on_the_results": {"notes": ["The highest energy at which Rb 4p holds most of the states is −11.20 eV, with no empty range between that and the next filled states."]}, "run_times": {"this_property": ["Our DFT code, r²SCAN single point with density of states (8 atoms, 140 k-points, 1,350-point k-mesh for the density of states): 27 s on 16 vCPUs (Intel Xeon)."]}}